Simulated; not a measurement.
{"formula": "Pb2Mn2O5", "space_group": "Pnma", "property": "Bader charges", "method": {"name": "r²SCAN+U (U = 1.7 eV on Mn), with Bader's analysis of the density", "program": "our DFT code", "known_error": "In our tests on over 100 crystals, our DFT code's and VASP's mean charges of an element differed by 0.01 e in the median, and by about 0.3 e at most, in perchlorates, where our DFT code's match a calculation with all the electrons."}, "notes": ["Sites are numbered by element in the order of the structure's list, and are given only where an element's atoms differ by 0.05 e or more.", "A Bader charge is not an oxidation state: in a salt it's usually smaller, and in an alloy it also counts how the atoms share the space.", "Our own script averages the atoms' charges, and gives any maximum of the density on a bond between two like atoms of a non-metal or metalloid to those atoms.", "The values leave out spin–orbit coupling.", "The remaining notes are on the crystal's structure and ground state.", "In our tests on oxides, the gap in r²SCAN with a U missed measured ones by 0.5 eV on average, and was about as often too wide as too narrow.", "r²SCAN+U can choose the wrong magnetic order, or give one to a crystal that really has none."], "caution": "The crystal's structure or ground state is in some doubt; see the notes after the results.", "structure": {"cell": {"a": 5.835, "b": 3.79, "c": 21.796}, "sites": [["Pb", "4c", 0.0755, 0.25, 0.0707], ["Pb", "4c", 0.1447, 0.25, 0.3111], ["Mn", "4c", 0.4305, 0.25, 0.9501], ["Mn", "4c", 0.3966, 0.25, 0.6856], ["O", "4c", 0.0603, 0.25, 0.1762], ["O", "4c", 0.1024, 0.25, 0.4715], ["O", "4c", 0.1941, 0.25, 0.8934], ["O", "4c", 0.2011, 0.25, 0.6124], ["O", "4c", 0.1555, 0.25, 0.7574]], "relaxed_in": "r²SCAN+U (U = 1.7 eV on Mn)", "starting_structure": "a calculated one from the Materials Project"}, "values": {"mean_charges_e": {"Pb": 1.34, "Mn": 1.79, "O": -1.25}, "charges_of_unlike_sites_e": {"Pb1": 1.3, "Pb2": 1.39}, "mean_basin_volumes_Å3": {"Pb": 20.8, "Mn": 8.3, "O": 12.5}}, "ground_state": {"method": "r²SCAN+U", "program": "our DFT code", "energy_above_hull_meV_per_atom": 50, "magnetic_order": "antiferromagnetic"}, "notes_on_the_results": {"notes": ["The remaining notes are on the crystal's structure and ground state.", "The crystal's relaxation moved far from the starting structure.", "The ground state's band edges weren't searched for again with spin–orbit coupling, so its gap with that may be too wide."]}, "run_times": {"this_property": ["Our DFT code, r²SCAN+U single point with Bader charges (36 atoms, 80 k-points, spin-polarised): 2.3 min on 16 vCPUs (AMD EPYC)."]}}